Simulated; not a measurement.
{"formula": "AcP3N6", "space_group": "Ibam", "property": "orbital make-up of the electronic states", "method": {"name": "r²SCAN, with Löwdin's projections of the states", "program": "our DFT code", "known_error": "In our tests on 61 crystals, our DFT code and VASP agreed within 0.05 eV on a centre and 1 point on a share nine times in ten, but another choice of orbitals often changes a share by 10 to 60% of itself, and typically moves a centre by 0.1 eV, or by 0.3 for an early metal's d and 0.7 for a metal's p."}, "notes": ["Our DFT code projects the states on free atoms' orbitals, made orthogonal by Löwdin's method, and our own script averages over energy, so counts and shares are approximate.", "A shell's centre is the mean energy of the middle 80% of its filled states, over all its element's atoms, and its marks are the means around their 10% and 90% points. Its count includes its share of the bonds, so a formally empty shell has one too.", "What a shell has below the lowest energy that is counted, as in the 2s bands of N, O and F, is left out, so its count can be short.", "Energies are from the valence-band top, and states are counted down to −12 eV. A shell may have gaps between its marks, so its centre is a mean and needn't be a level. Weight in a distant band can pull a mark far out, and the centre too.", "The shares of the highest filled and the lowest empty state are means over any states that are degenerate with them. Those within 0.3 eV can differ, since a flatter band nearby can outweigh that state.", "The rest of the states lies in shells that aren't named, such as most elements' outer s, or in no orbital, as between the atoms. Most metals' empty p shells aren't projected on, so their neighbours' counts and shares take in part of that weight.", "The d shell of Ac is wide enough to take in part of the neighbours' states, so its weight in the filled states can be too high.", "The f shell of Ac is empty in the free atom, so its count is mixed in from other states, and its weight in the filled states depends much on the projection.", "The values leave out spin–orbit coupling.", "The remaining notes are on the crystal's structure and ground state.", "The gap in r²SCAN is typically 20 to 30% too narrow, by our tests."], "structure": {"cell": {"a": 6.945, "b": 9.472, "c": 8.795}, "sites": [["Ac", "4a", 0, 0, 0.25], ["P", "4b", 0.5, 0, 0.25], ["P", "8j", 0.1095, 0.3174, 0], ["N", "8j", 0.0513, 0.1624, 0], ["N", "16k", 0.1487, 0.4065, 0.1503]], "relaxed_in": "r²SCAN", "starting_structure": "a calculated one from the Alexandria database"}, "values": {"filled_shells": {"Ac 6d": {"electrons_per_atom": 1.1, "centre_eV": -3.4, "lower_mark_eV": -5.8, "upper_mark_eV": -1.3}, "Ac 5f": {"electrons_per_atom": 0.4, "centre_eV": -2.84, "lower_mark_eV": -5.7, "upper_mark_eV": -0.8}, "P 3p": {"electrons_per_atom": 1.6, "centre_eV": -6.02, "lower_mark_eV": -9.9, "upper_mark_eV": -2.5}, "N 2p": {"electrons_per_atom": 4.2, "centre_eV": -3.44, "lower_mark_eV": -8.1, "upper_mark_eV": -1.0}}, "shares_within_0.3_eV_of_the_valence_band_top_percent": {"N 2p": 94, "Ac 6d": 2, "Ac 5f": 1, "P 3p": 1, "the rest": 2}, "shares_within_0.3_eV_of_the_conduction_band_bottom_percent": {"P 3p": 52, "N 2p": 19, "Ac 6d": 7, "Ac 5f": 2, "the rest": 20}, "shares_of_the_highest_filled_state_percent": {"N 2p": 96, "Ac 5f": 2, "the rest": 2}, "shares_of_the_lowest_empty_state_percent": {"P 3p": 53, "N 2p": 16, "Ac 6d": 7, "Ac 5f": 2, "the rest": 22}}, "ground_state": {"method": "r²SCAN", "program": "our DFT code", "energy_above_hull_meV_per_atom": 192, "magnetic_order": "none"}, "run_times": {"this_property": ["Our DFT code, r²SCAN single point with density of states (20 atoms, 5×5×5 k-mesh, 10×10×10 k-mesh for the density of states): 28 s on 16 vCPUs (AMD EPYC)."]}}